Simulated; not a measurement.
{"property": "core-level binding energies and their shifts (XPS)", "molecule": "OsCp2", "molecule_name": "bis(cyclopentadienyl)osmium", "structure_from": "One conformer of a single free molecule, which r²SCAN+rVV10 in our DFT code relaxed from the learned potential OrbMol's. Some such vapours are largely dimers, and some of these compounds may never have been made.", "series": ["Core levels of the compounds MCp2, as free molecules, changing the central atom M"], "definition": "A binding energy is the energy that takes one electron out of that atom's core shell, with the other electrons relaxed and the nuclei held, as in the main line of an X-ray photoelectron spectrum (XPS). It counts from the vacuum level. A shift is this line less the other, so that a positive one is a higher binding energy. Its initial-state part is the change in the depth of the shell's Kohn–Sham level without a hole, and its final-state part is the rest, which is negative where the hole is better screened. Satellites, multiplets and vibrations are left out.", "method": "Plane-wave PAW DFT in VASP 6.6.1, in r²SCAN, HSE06, RPBE and PBEsol, all on that one structure, with a cutoff of 450 eV, real-space projectors, Gaussian smearing of 0.05 eV and a cube 16 Å wide, with the Coulomb kernel cut off. The PAW files are Os, C and H. Each energy is the difference of two self-consistent total energies, with and without the hole (ΔSCF). The hole is spherical and has no spin, and the rest of the core is frozen. The runs have no spin. The electron leaves the molecule. With a hole the bands' fillings are held, with few or no empty bands, so VASP's warnings of too few bands and of their order are expected. The energy is minimised until a step gains under 3 meV, or for at most 40 steps (twice, if those still gain over 30), in PBEsol from the ground state's orbitals, and then in each other functional from the last one's. That aims at the state which grows out of the ground state, though where the hole pulls an empty level down, electrons can drift into it. Charges are Bader's, from critic2, and count the hole's own. They're only a rough guide to a shift, since a hole makes its atom's basin swell, and the border between two atoms of one element moves easily.", "scale": "The calculation gives only differences, so each functional is made to match one measured line of each element, which no shift depends on: Os 4f7/2 at 50.7 eV from the Fermi level in osmium (as given by the X-Ray Data Booklet), with HSE06 made to match r²SCAN on OsCp2 gas instead; C 1s at 290.84 eV in CH4 gas (as given by Wang and Chong, 2025). ", "known_errors": "Our lab check was on free molecules. r²SCAN missed 90 measured shifts between two gases or two atoms of one by 0.14 eV on average, or 7% of their mean size (HSE06 by 0.16 eV, RPBE by 0.21 eV and PBEsol by 0.17 eV), and by 0.8 at most, and had the right sign in 86 of the 86 of 0.2 eV or more. That met our own marks. It didn't cover all of this molecule's elements. A transition metal's own line in a compound is less sure: r²SCAN missed 6 measured shifts of Ti, Cr, Fe and Co between gases by 0.45 eV on average, or 18% (HSE06 by 0.30 eV). The scale of Os is set in a metallic crystal, and carries over to other materials less well. On such scales r²SCAN's binding energies of gases were off from measurements by -0.1 to +0.1 eV for Sn, -1.2 to -0.3 eV for Ti, -1.1 to -0.3 eV for Cr, +0.3 to +0.4 eV for Fe and +0.2 to +0.9 eV for Co (at most 0.3%), and no other element was tested. A distance between such a line and another element's has that error too, and shifts between like compounds should be surer. On the molecules by which we chose the PAW files, r²SCAN's shifts differed on average from those of all-electron PySCF, whose whole core relaxes, by 0.56 eV for Os (7%; 2 molecules; 0.06 eV in the final-state part alone) and 0.05 eV for C (1%; 10 molecules; 0.03 eV in the final-state part alone). A line also depends on its structure: bonds 0.02 Å shorter moved one molecule's Hf 4f by 0.22 eV.", "second_code": "PySCF repeated the shifts on the same structures, also with a spherical hole that has no spin, but always in the line's own shell, and with the whole core relaxed. Its r²SCAN has all electrons, scalar relativity (X2C), and Dyall's triple-zeta basis, with its core functions on the hole's atom. That missed 84 of our check's measured shifts by 0.14 eV on average, or 7%, where VASP's r²SCAN missed them by 0.13.", "lines": [{"line": "Os 4f7/2", "atom": "Os1", "which_is": "Os bonded to 10 C", "atoms_like_it_with_itself": 1, "bond_lengths_ang": {"C": "2.18 to 2.18"}, "binding_energy_eV": {"r²SCAN": 55.98, "HSE06": 55.98, "RPBE": 55.89, "PBEsol": 56.0}, "in_r²SCAN": {"bader_charge_without_and_with_the_hole_e": [0.65, 0.38]}}, {"line": "C 1s", "atom": "C2", "which_is": "C bonded to H, 2 C and Os", "atoms_like_it_with_itself": 10, "bond_lengths_ang": {"H": [1.08], "C": [1.43, 1.43], "Os": [2.18]}, "binding_energy_eV": {"r²SCAN": 290.16, "HSE06": 290.25, "RPBE": 290.1, "PBEsol": 290.29}, "shifts": [{"from": "free CH4's C bonded to 4 H", "eV": {"r²SCAN": -0.68, "HSE06": -0.59, "RPBE": -0.75, "PBEsol": -0.55}, "initial-state_part_in_r²SCAN_eV": 0.95, "final-state_part_in_r²SCAN_eV": -1.63}], "that_shift_in_PySCF": {"eV": {"r²SCAN": -0.69}}, "in_r²SCAN": {"bader_charge_without_and_with_the_hole_e": [-0.2, -1.2]}}], "agreement_of_the_functionals": {"shifts_whose_sign_they_agree_on": 1, "shifts_whose_sign_they_disagree_on": 0, "their_mean_span": "0.20 eV, or 29% of the shifts' mean size"}, "structure": {"about": "In Å. The atoms with lines are numbered.", "atoms": ["Os1 0.00 0.00 0.00", "C2 -1.22 1.47 1.05", "C 1.43 -1.61 -0.34", "C 1.17 -0.94 -1.58", "C 1.57 0.43 -1.45", "C 2.09 0.60 -0.12", "C 2.01 -0.65 0.56", "H 1.25 -2.65 -0.13", "H 0.75 -1.39 -2.47", "H 1.51 1.18 -2.21", "H 2.49 1.52 0.28", "H 2.32 -0.85 1.57", "C -1.31 0.21 1.73", "C -1.88 -0.74 0.83", "C -2.14 -0.07 -0.41", "C -1.73 1.29 -0.27", "H -0.84 2.39 1.47", "H -1.00 0.02 2.75", "H -2.08 -1.78 1.05", "H -2.58 -0.52 -1.29", "H -1.81 2.06 -1.03"]}, "run_times": ["a molecule's ground state and core hole in PySCF, in r²SCAN, 2 runs (21 atoms): 487 to 579 s each on 16 vCPUs (Intel Xeon)."]}